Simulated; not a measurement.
{"material": "amorphous Be₀.₅Hf₀.₅O₀.₉₁N₀.₃₉ on GaN", "family": "amorphous insulators on GaN and silicon carbide", "design": {"channel": "GaN", "host": "Be", "guest": "Hf", "share": 0.5, "nitrogen": 0.3}, "what": "one cell of amorphous Be₀.₅Hf₀.₅O₀.₉₁N₀.₃₉", "formula": "Be26Hf26N20O48", "method": "Quenched from the melt with the learned potential PET-MAD, which also gave the vibrations, and relaxed with its cell in r²SCAN (our DFT code). The gap with vibrations is from one snapshot, so its difference from the gap at rest is noisy. A gap is at Γ. It passes over one filled level for every 20 anions, and up to as many empty ones that are spread over fewer than ten atoms. The optical permittivity is from r²SCAN in VASP.", "check_against_measurements": {"summary": "Barriers for holes were compared with 18 photoemission values from three groups, mostly of simple oxides on GaN. A change of insulator within one group's values was 0.63 eV off, against 1.03 eV for predicting no change, but among the metal oxides alone it was hardly better than predicting no change. Barriers for electrons failed the same check (1.6 eV off, no better than no change), and oxynitrides, the interface's own dipole and the other properties are unchecked.", "properties": {"barrier for holes": {"bar": "missed, with an error in a change of 0.63 eV, where 0.5 was allowed and predicting no change gives 1.03", "least_change_taken_as_resolved": "0.65 eV"}}, "failed": {"barrier for electrons": "an error in a change of 1.63 eV, against a bar of 0.50 and 1.60 for predicting no change"}}, "known_limit": "Against 12 measured cases on GaN and SiC, ten of this method's conduction edges were within about 0.8 eV, as often high as low. MgO's was about 3 eV too low, and that of an oxide of Al and Ti 1.5 eV too high. So a change in the barrier for electrons between insulators was no better than predicting none.", "caveats": ["By our own rule, a cell is partly crystallised if its cations' strongest Bragg peak is over half a perfect crystal's. Glassy ones have 0.15 to 0.4 of it, and some lie between.", "The hybrid's gaps of these glasses can miss those of real films by about 2 eV either way. Silica's is 9.9 eV against a measured 8.9 (Afanas'ev and Stesmans, 2000), and MgO's barriers on GaN are 2.3 eV for holes and 0.1 for electrons, against a measured 1.2 and 2.8 (Supardan and colleagues, 2019)."], "quench_ps": 14.7, "partly_crystallised": false, "density_g_cm3": 7.153, "optical_permittivity_zz": 4.396, "gap_ev": {"r2scan": 3.799, "hse06": 4.652, "dielectric_dependent_pbe0": 5.211, "dielectric_dependent_pbe0_with_vibrations": 5.237}, "cations": {"Be": {"anions_around": 3.385, "median_bond_angstrom": 1.607}, "Hf": {"anions_around": 5.846, "median_bond_angstrom": 2.12}}, "largest_force_left_ev_angstrom": 0.023, "structure_from_learned_potential": {"lattice_angstrom": [[11.148, 0.0, 0.0], [0.0, 11.148, 0.0], [0.0, 0.0, 11.148]], "sites_fractional": [["N", 0.2057, 0.139, 0.4032], ["O", 0.4473, 0.5295, 0.3515], ["N", 0.6533, 0.4222, 0.5293], ["O", 0.0214, 0.041, 0.586], ["N", 0.7132, 0.9766, 0.0716], ["O", 0.9195, 0.2639, 0.0561], ["O", 0.4424, 0.1148, 0.591], ["Hf", 0.6256, 0.5625, 0.3797], ["Hf", 0.6139, 0.065, 0.9548], ["Hf", 0.1376, 0.0769, 0.2372], ["O", 0.5257, 0.559, 0.1292], ["N", 0.2916, 0.4436, 0.7535], ["O", 0.2626, 0.5186, 0.51], ["N", 0.2463, 0.943, 0.6768], ["Be", 0.5766, 0.8544, 0.3422], ["N", 0.5844, 0.7272, 0.2812], ["Hf", 0.7954, 0.0891, 0.7347], ["Be", 0.3429, 0.4511, 0.408], ["Hf", 0.0841, 0.9551, 0.7906], ["Hf", 0.1809, 0.7033, 0.0335], ["O", 0.8474, 0.577, 0.6325], ["Hf", 0.4129, 0.6682, 0.2367], ["Hf", 0.6596, 0.7974, 0.118], ["Be", 0.2232, 0.1764, 0.9014], ["Hf", 0.9842, 0.6965, 0.5675], ["Hf", 0.8021, 0.0177, 0.2378], ["Be", 0.3486, 0.9049, 0.1485], ["O", 0.4725, 0.9481, 0.9008], ["O", 0.8684, 0.1183, 0.396], ["Be", 0.0385, 0.7287, 0.8528], ["Be", 0.8304, 0.6477, 0.9746], ["Be", 0.2247, 0.8044, 0.3147], ["Hf", 0.1702, 0.9976, 0.5045], ["O", 0.4703, 0.9361, 0.3734], ["Hf", 0.0914, 0.4389, 0.4327], ["Hf", 0.9273, 0.7176, 0.2992], ["Be", 0.625, 0.544, 0.0363], ["O", 0.8002, 0.5877, 0.3166], ["O", 0.5061, 0.1497, 0.0697], ["N", 0.8994, 0.9855, 0.8379], ["Hf", 0.9056, 0.3955, 0.6397], ["N", 0.908, 0.3779, 0.4466], ["Be", 0.7935, 0.8969, 0.4828], ["N", 0.97, 0.0327, 0.1631], ["O", 0.0951, 0.4469, 0.0499], ["Be", 0.5053, 0.7373, 0.6271], ["O", 0.7461, 0.9649, 0.5975], ["O", 0.7247, 0.8087, 0.7821], ["N", 0.0803, 0.4377, 0.6276], ["Hf", 0.5201, 0.2895, 0.5676], ["Be", 0.3838, 0.128, 0.1399], ["O", 0.8135, 0.8244, 0.2084], ["Be", 0.6644, 0.3031, 0.8008], ["Be", 0.0098, 0.3304, 0.1426], ["N", 0.5354, 0.3095, 0.7459], ["O", 0.596, 0.6605, 0.5348], ["O", 0.7054, 0.1842, 0.2316], ["O", 0.3795, 0.2296, 0.2388], ["Hf", 0.5693, 0.3032, 0.1622], ["O", 0.2257, 0.31, 0.9437], ["O", 0.3536, 0.7382, 0.9393], ["Be", 0.2224, 0.4606, 0.6298], ["Be", 0.4329, 0.842, 0.9726], ["O", 0.344, 0.1563, 0.8342], ["O", 0.6479, 0.3909, 0.298], ["N", 0.5198, 0.8826, 0.6366], ["O", 0.4727, 0.8467, 0.1072], ["Be", 0.9943, 0.5303, 0.1151], ["Be", 0.652, 0.9009, 0.7026], ["Hf", 0.4113, 0.0076, 0.7349], ["O", 0.8806, 0.5284, 0.0224], ["O", 0.6948, 0.932, 0.3811], ["O", 0.8649, 0.2117, 0.6189], ["O", 0.2703, 0.793, 0.181], ["Hf", 0.1237, 0.4397, 0.8526], ["O", 0.9621, 0.3646, 0.8241], ["O", 0.4157, 0.3631, 0.0607], ["Be", 0.1795, 0.9842, 0.0025], ["O", 0.5489, 0.6575, 0.7586], ["Hf", 0.2459, 0.3753, 0.1376], ["O", 0.3813, 0.3216, 0.4602], ["O", 0.1419, 0.9091, 0.3466], ["Hf", 0.826, 0.3719, 0.9499], ["O", 0.7434, 0.4208, 0.7831], ["O", 0.3577, 0.7035, 0.6383], ["O", 0.0397, 0.6671, 0.1492], ["Hf", 0.759, 0.2743, 0.3963], ["N", 0.0219, 0.5974, 0.4089], ["Hf", 0.563, 0.0042, 0.5054], ["O", 0.3053, 0.7159, 0.3807], ["N", 0.9011, 0.8083, 0.4585], ["Be", 0.3158, 0.2316, 0.3697], ["N", 0.1336, 0.8575, 0.9405], ["Be", 0.2565, 0.8029, 0.6389], ["O", 0.1202, 0.2481, 0.1774], ["O", 0.6383, 0.1769, 0.4898], ["N", 0.2765, 0.0269, 0.1178], ["N", 0.1105, 0.0922, 0.9221], ["O", 0.2337, 0.4164, 0.3124], ["O", 0.0032, 0.7954, 0.7291], ["O", 0.661, 0.4013, 0.036], ["Be", 0.8583, 0.8339, 0.827], ["Be", 0.8974, 0.4854, 0.3393], ["Hf", 0.9388, 0.092, 0.9941], ["Be", 0.4242, 0.5096, 0.0483], ["O", 0.3014, 0.5613, 0.11], ["Be", 0.9287, 0.1235, 0.5212], ["O", 0.9108, 0.7341, 0.9126], ["N", 0.7416, 0.2008, 0.8837], ["Hf", 0.3539, 0.6185, 0.8056], ["O", 0.4537, 0.5127, 0.9111], ["O", 0.1618, 0.7487, 0.5564], ["Hf", 0.67, 0.5457, 0.6583], ["Hf", 0.399, 0.3395, 0.8598], ["Be", 0.6466, 0.7164, 0.8486], ["O", 0.6266, 0.0345, 0.7698], ["N", 0.1508, 0.6205, 0.8664], ["Be", 0.268, 0.6618, 0.5041], ["N", 0.6833, 0.6701, 0.9839], ["O", 0.9676, 0.4364, 0.227]]}, "structure_after_r2scan": {"lattice_angstrom": [[11.052, 0.044, -0.15], [0.044, 11.191, -0.036], [-0.15, -0.036, 11.119]], "sites_fractional": [["N", 0.1894, 0.1799, 0.4001], ["O", 0.4455, 0.5289, 0.3475], ["N", 0.6449, 0.427, 0.5447], ["O", 0.0483, 0.056, 0.5943], ["N", 0.7005, 0.9648, 0.0741], ["O", 0.919, 0.2692, 0.0555], ["O", 0.4019, 0.0986, 0.5679], ["Hf", 0.6235, 0.5578, 0.3842], ["Hf", 0.6117, 0.0618, 0.9557], ["Hf", 0.1361, 0.0852, 0.2425], ["O", 0.528, 0.5794, 0.1226], ["N", 0.301, 0.446, 0.7548], ["O", 0.2592, 0.5176, 0.5097], ["N", 0.2516, 0.936, 0.6895], ["Be", 0.5735, 0.8536, 0.3368], ["N", 0.5837, 0.7229, 0.2893], ["Hf", 0.79, 0.0878, 0.734], ["Be", 0.3439, 0.4566, 0.4107], ["Hf", 0.0878, 0.9565, 0.7906], ["Hf", 0.1776, 0.7119, 0.0328], ["O", 0.8579, 0.5707, 0.636], ["Hf", 0.4086, 0.6728, 0.2402], ["Hf", 0.6508, 0.7807, 0.1187], ["Be", 0.2207, 0.1788, 0.8981], ["Hf", 0.9819, 0.7001, 0.5647], ["Hf", 0.8033, 0.0032, 0.2328], ["Be", 0.3506, 0.9112, 0.1651], ["O", 0.4686, 0.9447, 0.9033], ["O", 0.8725, 0.1011, 0.4019], ["Be", 0.0315, 0.7169, 0.8431], ["Be", 0.831, 0.6503, 0.9756], ["Be", 0.2379, 0.8207, 0.3314], ["Hf", 0.2092, 0.0446, 0.515], ["O", 0.4594, 0.9335, 0.3535], ["Hf", 0.0901, 0.4312, 0.4262], ["Hf", 0.9234, 0.7007, 0.2961], ["Be", 0.6073, 0.5446, 0.0124], ["O", 0.7947, 0.5732, 0.3105], ["O", 0.5033, 0.153, 0.0651], ["N", 0.898, 0.9853, 0.8352], ["Hf", 0.9114, 0.3882, 0.6345], ["N", 0.9019, 0.3701, 0.4407], ["Be", 0.7906, 0.9, 0.4771], ["N", 0.9694, 0.034, 0.1605], ["O", 0.0934, 0.4449, 0.0466], ["Be", 0.5046, 0.7376, 0.6223], ["O", 0.7449, 0.9646, 0.5936], ["O", 0.7301, 0.801, 0.7679], ["N", 0.0879, 0.4135, 0.6248], ["Hf", 0.5216, 0.2954, 0.5718], ["Be", 0.3849, 0.1321, 0.1424], ["O", 0.8109, 0.8127, 0.2029], ["Be", 0.6624, 0.2967, 0.8068], ["Be", 0.0169, 0.3336, 0.1352], ["N", 0.5322, 0.2768, 0.7522], ["O", 0.5994, 0.6612, 0.5368], ["O", 0.71, 0.176, 0.233], ["O", 0.3844, 0.2369, 0.2376], ["Hf", 0.5731, 0.3003, 0.165], ["O", 0.2304, 0.3117, 0.9414], ["O", 0.3529, 0.7339, 0.9409], ["Be", 0.2283, 0.4518, 0.6273], ["Be", 0.4244, 0.8431, 0.9777], ["O", 0.3366, 0.1558, 0.8278], ["O", 0.645, 0.3793, 0.3101], ["N", 0.5187, 0.8835, 0.6253], ["O", 0.4668, 0.8433, 0.1123], ["Be", 0.9992, 0.5309, 0.1151], ["Be", 0.6553, 0.898, 0.6908], ["Hf", 0.4125, 0.0085, 0.7366], ["O", 0.8787, 0.5322, 0.0302], ["O", 0.6863, 0.9324, 0.3769], ["O", 0.8625, 0.2066, 0.6136], ["O", 0.2654, 0.8013, 0.1921], ["Hf", 0.1247, 0.4407, 0.8473], ["O", 0.9561, 0.3777, 0.8233], ["O", 0.4204, 0.3727, 0.0632], ["Be", 0.1819, 0.9921, 0.0081], ["O", 0.5484, 0.6626, 0.7582], ["Hf", 0.2499, 0.3786, 0.1332], ["O", 0.3828, 0.3296, 0.464], ["O", 0.1778, 0.9388, 0.3707], ["Hf", 0.8219, 0.3797, 0.9532], ["O", 0.7264, 0.4216, 0.7915], ["O", 0.3599, 0.7016, 0.6379], ["O", 0.0421, 0.6649, 0.1515], ["Hf", 0.7615, 0.2527, 0.4016], ["N", 0.0208, 0.5931, 0.4163], ["Hf", 0.547, 0.0032, 0.4942], ["O", 0.3065, 0.7175, 0.3903], ["N", 0.8978, 0.8076, 0.448], ["Be", 0.3056, 0.2629, 0.3602], ["N", 0.1407, 0.8659, 0.9456], ["Be", 0.2558, 0.802, 0.6392], ["O", 0.1268, 0.2486, 0.1656], ["O", 0.627, 0.1726, 0.4963], ["N", 0.2775, 0.0327, 0.1253], ["N", 0.108, 0.0969, 0.9212], ["O", 0.2389, 0.4104, 0.3115], ["O", 0.9961, 0.7979, 0.7299], ["O", 0.6582, 0.401, 0.0402], ["Be", 0.8647, 0.8316, 0.8184], ["Be", 0.8866, 0.4673, 0.3297], ["Hf", 0.9375, 0.0981, 0.9902], ["Be", 0.4248, 0.5171, 0.0504], ["O", 0.3005, 0.5642, 0.1089], ["Be", 0.9409, 0.1169, 0.5263], ["O", 0.9133, 0.7325, 0.9122], ["N", 0.7474, 0.1968, 0.8869], ["Hf", 0.364, 0.6186, 0.8051], ["O", 0.4722, 0.5132, 0.9135], ["O", 0.159, 0.7375, 0.5663], ["Hf", 0.6797, 0.5562, 0.6663], ["Hf", 0.4043, 0.3359, 0.864], ["Be", 0.6485, 0.7237, 0.8444], ["O", 0.6259, 0.0238, 0.7713], ["N", 0.1455, 0.6194, 0.8653], ["Be", 0.266, 0.6593, 0.5096], ["N", 0.6833, 0.6678, 0.9739], ["O", 0.9789, 0.4353, 0.23]]}, "run_times": ["r²SCAN and HSE06 on the channel's crystal in our DFT code (4 atoms): 11 s on 16 vCPUs (Intel Xeon).", "melt, quench and vibrations of the glass with PET-MAD, 6 runs (120 atoms): 2,384 to 2,789 s each on 4 vCPUs (AMD EPYC).", "r²SCAN relaxation of the glass in our DFT code, 6 runs (120 atoms): 161 to 2,088 s each on 16 vCPUs (AMD EPYC, Intel Xeon).", "levels of the glass in our DFT code, once with HSE06 and twice with dielectric-dependent PBE0, 6 runs (120 atoms): 482 to 999 s each on 16 vCPUs (AMD EPYC, Intel Xeon).", "melt and quench of the insulator on the channel with PET-MAD, 10 runs (305 atoms): 638 to 2,749 s each on 16 vCPUs (AMD EPYC, Intel Xeon).", "r²SCAN relaxation of the stack in our DFT code, 10 runs (395 atoms): 361 to 945 s each on 16 vCPUs (AMD EPYC, Intel Xeon)."]}